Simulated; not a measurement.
{"series": "AlN with 12 X on cation sites, in a cell of 48 formula units, with the dopants filling adjacent basal planes in turn, stress-free", "what_changes": "the element X", "about": "These values are gathered from the members' own records, and the series may have further members that aren't given here. A pair of members is compared in the methods that have both. The methods disagree on it if two put it in opposite orders, each by more than any stated margin, and it's otherwise too close to tell if one is within that margin. Signs are counted likewise. A percentage is null where the mean size is within the margin. Agreement between methods doesn't show that they're right.", "quantities": [{"quantity": "the rock salt phase's energy over the wurtzite phase's, in meV per formula unit"}, {"quantity": "the wurtzite phase's gap, in eV", "methods_and_checks": ["DFT, from structures that the learned potential PET-MAD proposed. Each semilocal functional has its own relaxations, and any other method is a single point on those of r²SCAN+rVV10. The gap counts a defect's level. The nearest checks against measurements follow. The HSE06 gap, against AlScN, AlBN, AlYN and ZnMgO films: 12% off on 13 values (mark 10%); the changes are 39% off; 7 of 8 go the right way. This missed our marks."], "agreement": {"margin": 0.03, "all methods": {"on_each_pair's_order": {"agree": 10, "disagree": 0}}, "r²SCAN against r²SCAN+rVV10": {"on_each_pair's_order": {"agree": 10, "disagree": 0}, "mean_difference": 0.032, "mean_absolute_difference_as_percent_of_the_mean_size": 1.2}, "PBEsol against r²SCAN+rVV10": {"on_each_pair's_order": {"agree": 10, "disagree": 0}, "mean_difference": -0.478, "mean_absolute_difference_as_percent_of_the_mean_size": 18.0}, "LDA against r²SCAN+rVV10": {"on_each_pair's_order": {"agree": 10, "disagree": 0}, "mean_difference": -0.442, "mean_absolute_difference_as_percent_of_the_mean_size": 16.6}, "HSE06 against r²SCAN+rVV10": {"on_each_pair's_order": {"agree": 10, "disagree": 0}, "mean_difference": 0.776, "mean_absolute_difference_as_percent_of_the_mean_size": 29.2}}}, {"quantity": "the barrier to uniform reversal by the layered hexagonal structure, in meV per formula unit"}, {"quantity": "the barrier on the lowest free path found, in meV per formula unit"}, {"quantity": "the polarisation that reverses by the layered hexagonal structure, in μC/cm²", "methods_and_checks": ["DFT, from structures that the learned potential PET-MAD proposed. Each semilocal functional has its own relaxations, and any other method is a single point on those of r²SCAN+rVV10. The nearest checks against measurements follow, for r²SCAN+rVV10. The polarisation, against the remanent one of AlScN, AlBN, AlYN, AlGdN, GaScN and ZnMgO films: 7% off on 15 values (mark 10%); the changes are 37% off; 6 of 6 go the right way. This met our marks."], "agreement": {"margin": 0.3, "all methods": {"on_each_pair's_order": {"agree": 10, "disagree": 0}}, "r²SCAN against r²SCAN+rVV10": {"on_each_pair's_order": {"agree": 10, "disagree": 0}, "mean_difference": -0.46, "mean_absolute_difference_as_percent_of_the_mean_size": 0.4}, "PBEsol against r²SCAN+rVV10": {"on_each_pair's_order": {"agree": 10, "disagree": 0}, "mean_difference": -1.44, "mean_absolute_difference_as_percent_of_the_mean_size": 1.1}, "LDA against r²SCAN+rVV10": {"on_each_pair's_order": {"agree": 10, "disagree": 0}, "mean_difference": 0.8, "mean_absolute_difference_as_percent_of_the_mean_size": 0.6}}}]}